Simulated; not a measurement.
{"formula": "RbPtUTe3", "space_group": "Cmcm", "property": "orbital make-up of the electronic states", "method": {"name": "r²SCAN+rVV10, with Löwdin's projections of the states", "program": "our DFT code", "known_error": "In our tests on 61 crystals, our DFT code and VASP agreed within 0.05 eV on a centre and 1 point on a share nine times in ten, but another choice of orbitals often changes a share by 10 to 60% of itself, and typically moves a centre by 0.1 eV, or by 0.3 for an early metal's d and 0.7 for a metal's p."}, "notes": ["Our DFT code projects the states on free atoms' orbitals, made orthogonal by Löwdin's method, and our own script averages over energy, so counts and shares are approximate.", "A shell's centre is the mean energy of the middle 80% of its filled states, over all its element's atoms, and its marks are the means around their 10% and 90% points. Its count includes its share of the bonds, so a formally empty shell has one too.", "Energies are from the Fermi level, and states are counted down to −12 eV, or −17 for Rb 4p, U 6d, Te 5s and Te 5p. A shell may have gaps between its marks, so its centre is a mean and needn't be a level. Weight in a distant band can pull a mark far out, and the centre too.", "In reality the 5f states of U are much changed by spin–orbit coupling and by correlation, which are left out, so their figures are only a rough guide.", "Densities of states are of both spins, and are converged to about 5%, except beside narrow peaks and in dips. Those at the Fermi level are averaged over about 0.1 eV, so beside a steep edge they take in its tail.", "The empty d shell of Rb isn't projected on, though those of Ca, Sr and Ba are. So the other atoms' figures take in part of that weight, and can read up to about a fifth higher than they would beside one of those three.", "The rest of the states lies in shells that aren't named, such as most elements' outer s, or in no orbital, as between the atoms. Most metals' empty p shells aren't projected on, so their neighbours' counts and shares take in part of that weight.", "The d shell of U is wide enough to take in part of the neighbours' states, so its weight in the filled states and at the Fermi level can be too high.", "These states are calculated without spin–orbit coupling, which would split Pt 5d, Rb 4p and Te 5p.", "The remaining notes are on the crystal's structure and ground state.", "A partly filled 5f shell has several states in r²SCAN, and a calculation can end in one that is up to 0.1 eV per atom above the lowest, with another gap and another ranking of the magnetic orders. In our tests, r²SCAN's volumes for metals with moments on uranium ran from 4% too small to 7% too large.", "DFT can miss strong correlation in the 5f bands of uranium, so the real states at the Fermi level may be quite different.", "r²SCAN+rVV10 can give a metal moments that are too large, or that the real one lacks, and can choose the wrong order."], "caution": "The crystal's structure or ground state is in some doubt; see the notes after the results.", "values": {"filled_shells": {"Rb 4p": {"electrons_per_atom": 6.0, "centre_eV": -11.73, "lower_mark_eV": -12.1, "upper_mark_eV": -11.2}, "Pt 5d": {"electrons_per_atom": 9.0, "centre_eV": -3.03, "lower_mark_eV": -4.6, "upper_mark_eV": -0.9}, "U 6d": {"electrons_per_atom": 2.7, "centre_eV": null, "lower_mark_eV": null, "upper_mark_eV": -0.9}, "U 5f": {"electrons_per_atom": 3.0, "centre_eV": -0.65, "lower_mark_eV": -2.1, "upper_mark_eV": -0.2}, "Te 5s": {"electrons_per_atom": 1.7, "centre_eV": -11.12, "lower_mark_eV": -12.1, "upper_mark_eV": -8.3}, "Te 5p": {"electrons_per_atom": 4.3, "centre_eV": -2.71, "lower_mark_eV": -4.7, "upper_mark_eV": -0.8}}, "states_at_the_fermi_level_per_eV_per_atom": 0.37, "mean_states_per_eV_per_atom_in_ranges_from_the_fermi_level": {"−1.5 to 0 eV": 0.92, "−0.3 to 0 eV": 0.59, "0 to 0.3 eV": 0.37, "0 to 1.5 eV": 0.55}, "shares_at_the_fermi_level_percent": {"U 5f": 40, "Te 5p": 31, "Pt 5d": 19, "U 6d": 6, "Te 5s": 1, "the rest": 3}, "states_at_the_fermi_level_per_eV_per_atom_of_its_element": {"Pt 5d": 0.42, "U 6d": 0.13, "U 5f": 0.88, "Te 5s": 0.004, "Te 5p": 0.23}}, "structure": {"cell": {"a": 4.142, "b": 16.649, "c": 11.123}, "sites": [["Rb", "4c", 0, 0.252, 0.25], ["Pt", "4c", 0, 0.5298, 0.25], ["U", "4a", 0, 0, 0], ["Te", "4c", 0, 0.9311, 0.25], ["Te", "8f", 0, 0.3699, 0.5594]], "relaxed_in": "r²SCAN+rVV10", "starting_structure": "a calculated one from the Alexandria database"}, "ground_state": {"method": "r²SCAN+rVV10", "program": "our DFT code", "energy_above_hull_meV_per_atom": 43, "magnetic_order": "antiferromagnetic", "kind_of_order_is_decided_in_this_method": false}, "notes_on_the_results": {"notes": ["Part of U 6d lies far down, among the s bands, which pull its lower mark down to −10.4 eV, and can pull its centre too, which comes out at −3.40 eV, so neither is given as a value.", "Within 1.5 eV of the Fermi level the density of states, per eV and atom and averaged over about 0.1 eV, is highest (1.31) at −0.55 eV. It stays above half of that from −2.43 to −0.18 eV, which reaches beyond those 1.5 eV. Within 1.5 eV of the Fermi level it is lowest (0.24) at +0.55 eV.", "The remaining notes are on the crystal's structure and ground state.", "The ground state's moments on uranium are the spins alone, without the orbital moments that spin–orbit coupling brings. The real moments on uranium, and their order, may be quite different, and in many such metals they vanish.", "The magnetic order is undecided, since the lowest states are too close to rank with confidence."]}, "run_times": {"this_property": ["Our DFT code, r²SCAN+rVV10 single point with density of states (24 atoms, 108 k-points, 384-point k-mesh for the density of states, spin-polarised): 14 min on 16 vCPUs (Intel Xeon)."]}}